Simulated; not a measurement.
{"formula": "EuTiSbO6", "space_group": "P312", "property": "band gap", "method": {"name": "HSE06, without phonons or spin–orbit coupling", "program": "dft", "known_error": "We have no test on trivalent europium, whose empty 4f level may set the gap, and in our tests on three chalcogenides of divalent europium, whose gaps start from 4f levels, HSE06 was 1 to 1.5 eV narrower than the measured gap."}, "notes": ["The least direct gap is taken within one spin.", "HSE06's band edges were sought on its k-mesh, at points where the ground state's bands lie at or near their edges, and where its own levels pointed to a narrower gap. So a place that symmetry doesn't fix is usually taken from those bands, and is only rough.", "Spin–orbit coupling, which is left out, splits a partly filled f shell, and may change this gap markedly.", "Coordinates of k are in the reciprocal axes of the conventional cell.", "The remaining notes are on the crystal's structure and ground state.", "r²SCAN puts Eu's filled 4f levels too high, which narrows the gap of a compound of divalent Eu or closes it, and its volume can be 5% too small. It also binds trivalent Eu too weakly, by about 0.6 eV for each Eu atom beyond its usual error, in our test against measurement.", "r²SCAN can choose the wrong magnetic order, or give one to a crystal that really has none."], "caution": "The crystal's structure or ground state is in some doubt; see the notes after the results.", "structure": {"cell": {"a": 5.194, "c": 4.974}, "sites": [["Eu", "1a", 0, 0, 0], ["Ti", "1d", "1/3", "2/3", 0.5], ["Sb", "1f", "2/3", "1/3", 0.5], ["O", "6l", 0.002, 0.3674, 0.2825]], "relaxed_in": "r²SCAN", "starting_structure": "a calculated one, made by putting other elements into a structure from the Materials Project or the Crystallography Open Database and relaxing it with the learned potential PET-OMat"}, "values": {"band_gap_eV": 3.18, "gap_type": "indirect, but nearly direct", "valence_top_at": "near k = (0.37, 0, 0)", "conduction_bottom_at": "M", "least_direct_gap_eV": 3.2, "least_direct_gap_at": "near k = (0.37, 0, 0)", "band_gap_with_spin_orbit_eV": null}, "ground_state": {"method": "r²SCAN", "program": "dft", "energy_above_hull_meV_per_atom": 24, "band_gap_eV": 0.54, "band_gap_with_spin_orbit_eV": 0.53, "magnetic_order": "ferromagnetic", "kind_of_order_is_decided_in_this_method": false}, "notes_on_the_results": {"notes": ["At their nearest, the two edges' k-points lie 0.19 Å⁻¹ apart.", "Both edges belong to the majority spin.", "HSE06 with spin–orbit coupling isn't set up here for magnets. The change that the coupling makes in r²SCAN would leave a gap of 3.17 eV, but what it does to this partly filled shell there needn't hold in HSE06.", "The remaining notes are on the crystal's structure and ground state.", "Its Eu has a moment of about 6 μB, which marks it as trivalent, or nearly so. The real trivalent ion has no moment in its ground state, since its orbital moment, which is left out here, cancels its spin. r²SCAN also puts its one empty majority-spin 4f level at or just above the Fermi level, which closes any real gap or makes it far too narrow.", "The magnetic order is undecided, since the lowest states are too close to rank with confidence.", "A distortion to a lower symmetry strains the crystal by up to 0.8% and shifts atoms by up to 0.02 Å, which is averaged out in the structure that is given."]}, "run_times": {"this_property": ["HSE06 single point with band energies (9 atoms, 64 k-points, bands at 4 k-points, spin-polarised): 70 s on 16 vCPUs (Intel Xeon)."]}}